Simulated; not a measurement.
{"material": "P6₄22 TaSi₂(10-11) on Pbcn W₂C(010)", "family": "joints between two conductors", "design": {"substrate": "W2C", "film": "TaSi2", "fit": 1}, "method": "One abrupt interface between two stoichiometric slabs in vacuum, at 0 K, with the film strained to the substrate. Indices are on the axes of each space group's standard setting. Each crystal was relaxed beforehand in r²SCAN+rVV10 in VASP. The learned potential PET-MAD ranked its faces and endings, and with D3 chose the arrangement, and but for magnetic metals and some other magnets set the film's thinning and inner displacements and each slab's far face, which DFT holds as they are. r²SCAN+rVV10 in our DFT code (PAW, 480 eV, dipole correction) relaxed up to 6 Å on each side of the interface, and the same atoms of each slab alone, for up to three pairs of endings. The values are those of the pair with the highest work of separation less the cost of its two cuts, which is the potential's less what the bare slabs gain in DFT.", "check_against_measurements": {"summary": "The works were compared with published values for 30 pairs. The 6 pairs of solid elements, whose values rest on estimated surface energies, were 0.27 J/m² off (root mean square), but the 24 of a metal on a carbide, nitride or boride, mostly measured as liquid drops and then raised by 28% (the median by which the solid metals' calculated surface energies exceed their liquids' measured surface tensions), were 1.3 J/m² too high on average, and their differences hardly beat predicting none (1.15 against 1.26 J/m²). The work functions of 41 faces, nearly all of elements, were 0.31 eV off, and 0.11 eV too low on average. Works between other compounds, and the distance, are unchecked. About a fifth of the library was added after this comparison: most of its magnets, ordered alloys and semimetals, every crystal of over 24 atoms, and those with Pr, Nd or a noble gas.", "properties": {"work of separation": {"bar": "missed, with an error in a change of 1.18 J/m², against a bar of 0.45 and 1.44 for predicting no change", "least_change_taken_as_resolved": "1.45 J/m²"}, "contact potential": {"bar": "missed, with an error in a change of 0.41 eV, against a bar of 0.30 and 0.82 for predicting no change", "least_change_taken_as_resolved": "0.45 eV"}}}, "warnings": ["Nothing tests how far the two crystals would react in time, or whether this interface could be grown. Other faces, endings or oxygen contents can give very different values."], "substrate": {"formula": "W2C", "space_group": "Pbcn", "lattice_lengths_A": [4.705, 6.063, 5.194], "face": "(010)", "cells_in_the_ending": 1, "outer_planes_before_relaxing": "W₂C, W₂C at 1.6 Å", "on_the_relaxed_bare_face": "each element's outermost atom lies at a depth of 0.0 Å for C and 0.3 Å for W", "bare_work_function_eV": 4.74}, "film": {"formula": "TaSi2", "space_group": "P6_422", "lattice_lengths_A": [4.767, 4.767, 6.553], "face": "(10-11)", "cells_in_the_ending": 1, "outer_planes_before_relaxing": "Si, TaSi at 0.5 Å, Ta at 1.1 Å, TaSi at 1.7 Å", "on_the_relaxed_bare_face": "each element's outermost atom lies at a depth of 0.0 Å for Si and 0.6 Å for Ta", "note": "The lattice lengths are the unstrained crystal's, and the bare levels the strained film's.", "bare_work_function_eV": 4.63}, "fit": "2 cells of TaSi₂(10-11) on 3 of W₂C(010), with [1-210] along [100], in 73.3 Å² and 144 atoms; the film is strained by +0.6% and −1.3% in the plane and +0.1% along its normal", "values": {"work_of_separation_J_per_m2": 4.35, "shortest_distance_across_A": 1.96, "contact_potential_eV": -0.11}, "standard_errors": {"work_of_separation_J_per_m2": 0.23, "contact_potential_eV": 0.2, "shortest_distance_across_A": 0.02}, "definitions": {"work_of_separation_J_per_m2": "The energy to part the interface into two relaxed slabs, with the film still strained.", "shortest_distance_across_A": "The shortest distance between an atom of the substrate and one of the film.", "contact_potential_eV": "The film's work function less the substrate's, on the bare faces that join.", "standard_errors": "Rough allowances for tied endings, a field in a slab, charge in r²SCAN's bands or a semimetal's gap on the k-mesh. They aren't statistical, and leave out the method's own error."}, "search": ["the learned potential PET-MAD, with D3's dispersion, relaxed 96 placings of 6 pairs of endings, and has a work of separation of 4.65 J/m² for this one", "W₂C ends, before relaxing and in one cell of its face, in W₂C, W₂C at 1.6 Å", "TaSi₂ ends, before relaxing and in one cell of its face, in Si, TaSi at 0.5 Å, Ta at 1.1 Å, TaSi at 1.7 Å", "TaSi₂ is chiral, and the search may have laid it in either hand"], "other_endings": ["in the same DFT with TaSi₂ ending in Si, Si at 0.7 Å, TaSi at 1.2 Å, Ta at 1.8 Å (the cut goes through a plane of Si₂, and leaves it partly filled, with Si), which ranks 0.05 J/m² behind: contact potential −0.02 eV and work of separation 4.14 J/m², with a bare work function of 4.72 eV for TaSi₂ and Si–C nearest across (its joined cell's furthest atom, of Si, moved 2.05 Å; less sure, for a rearranged joined cell)", "in the same DFT with W₂C ending in W₂C, W₂C at 1.5 Å and TaSi₂ ending in Si, Si at 0.7 Å, TaSi at 1.2 Å, Ta at 1.8 Å (the cut goes through a plane of Si₂, and leaves it partly filled, with Si), which ranks 0.29 J/m² behind: contact potential +0.30 eV and work of separation 3.90 J/m², with a bare work function of 4.42 eV for W₂C, a bare work function of 4.72 eV for TaSi₂ and Si–C nearest across (its joined cell's furthest atom, of Si, moved 0.72 Å)", "another pair of endings ties with the first, in this ranking or in the potential's alone, so its values could have come first"], "bonding": "shortest distance across 1.96 Å (Si–C, the film's atom first); contacts within 1.17 times their covalent radii and 0.7 Å of both atoms' shortest: Si–C 2.7 per nm² at 1.96–2.12 Å, Ta–C 4.1 per nm² at 2.20–2.65 Å, Si–W 9.5 per nm² at 2.39–3.13 Å, Ta–W 8.2 per nm² at 2.71–3.15 Å", "structure": {"cell_A": [[4.705, 0.0, 0.0], [0.0, 15.582, 0.0], [0.0, 0.0, 38.4]], "symbols": "C W W W W C C W W W W C C W W W W C C W W W W C C W W W W C C W W W W C C W W W W C C W W W W C C W W W W C C W W W W C C W W W W C C W W W W C Si Si Si Si Ta Ta Ta Si Si Si Si Si Si Ta Ta Ta Si Si Si Si Si Si Ta Ta Ta Si Si Si Si Si Si Ta Ta Ta Si Si Si Si Si Si Ta Ta Ta Si Si Si Si Si Si Ta Ta Ta Si Si Si Si Si Si Ta Ta Ta Si Si Si Si Si Si Ta Ta Ta Si Si", "substrate_atoms": 72, "positions_from_the_learned_potential_A": [[2.35, 3.9, 6.58], [1.37, 2.19, 6.87], [3.34, 0.4, 6.87], [1.19, 4.77, 8.22], [3.51, 3.01, 8.22], [4.7, 1.29, 8.21], [4.7, 3.89, 9.73], [3.5, 0.43, 9.74], [1.2, 2.17, 9.74], [3.57, 3.02, 11.25], [1.14, 4.77, 11.25], [2.35, 1.3, 11.28], [2.35, 3.91, 12.73], [1.15, 2.18, 12.75], [3.56, 0.42, 12.77], [1.22, 4.79, 14.27], [3.52, 3.01, 14.23], [0.03, 1.29, 14.28], [0.02, 3.89, 15.7], [3.53, 0.44, 15.77], [1.27, 2.17, 15.73], [3.61, 2.92, 17.15], [1.12, 4.81, 17.23], [2.49, 1.22, 17.5], [2.35, 9.09, 6.58], [1.37, 7.39, 6.87], [3.34, 5.59, 6.87], [1.19, 9.97, 8.22], [3.51, 8.2, 8.22], [4.7, 6.49, 8.21], [4.7, 9.09, 9.73], [3.5, 5.62, 9.74], [1.2, 7.36, 9.74], [3.57, 8.21, 11.25], [1.14, 9.96, 11.25], [2.35, 6.49, 11.28], [2.35, 9.09, 12.74], [1.14, 7.36, 12.79], [3.57, 5.63, 12.76], [1.17, 9.97, 14.24], [3.51, 8.21, 14.25], [4.69, 6.48, 14.32], [4.69, 9.09, 15.75], [3.48, 5.61, 15.82], [1.16, 7.32, 15.87], [3.36, 8.24, 17.16], [1.27, 9.97, 17.14], [2.4, 6.43, 17.51], [2.35, 14.28, 6.58], [1.37, 12.58, 6.87], [3.34, 10.78, 6.87], [1.19, 15.16, 8.22], [3.51, 13.4, 8.22], [4.7, 11.68, 8.21], [4.7, 14.28, 9.73], [3.5, 10.81, 9.74], [1.2, 12.56, 9.74], [3.57, 13.41, 11.25], [1.14, 15.16, 11.25], [2.35, 11.69, 11.28], [2.35, 14.28, 12.75], [1.14, 12.57, 12.76], [3.55, 10.81, 12.78], [1.21, 15.14, 14.29], [3.49, 13.42, 14.31], [4.68, 11.69, 14.3], [4.69, 14.3, 15.87], [3.49, 10.88, 15.87], [1.16, 12.58, 15.77], [3.43, 13.43, 17.35], [1.37, 15.11, 17.24], [2.26, 11.76, 17.39], [2.92, 7.0, 31.8], [2.88, 4.53, 31.82], [4.04, 9.89, 31.23], [0.58, 5.0, 30.77], [0.54, 7.61, 30.69], [1.68, 10.61, 30.13], [2.87, 5.76, 29.45], [2.91, 8.36, 29.54], [4.03, 11.28, 29.06], [0.46, 9.07, 28.42], [0.47, 6.5, 28.36], [4.07, 4.27, 27.76], [2.93, 7.22, 27.23], [2.88, 9.83, 27.21], [1.71, 5.0, 26.65], [0.53, 7.97, 26.07], [0.58, 10.58, 26.03], [4.06, 5.71, 25.54], [2.83, 11.28, 24.93], [2.83, 8.72, 24.87], [1.71, 6.51, 24.26], [0.6, 9.43, 23.78], [2.88, 4.22, 23.76], [4.09, 7.2, 23.19], [2.91, 10.18, 22.59], [0.59, 4.99, 22.58], [1.75, 7.89, 22.12], [2.85, 5.66, 21.53], [0.53, 10.95, 21.4], [4.19, 8.71, 20.87], [0.62, 3.85, 20.31], [0.59, 6.43, 20.32], [1.83, 9.38, 19.83], [3.0, 4.62, 19.17], [2.95, 7.16, 19.35], [4.11, 10.09, 18.77], [0.56, 14.79, 31.8], [0.53, 12.32, 31.82], [1.69, 2.1, 31.23], [2.93, 12.79, 30.77], [2.9, 15.4, 30.69], [4.03, 2.82, 30.13], [0.51, 13.55, 29.45], [0.56, 0.57, 29.54], [1.67, 3.49, 29.06], [2.81, 1.27, 28.42], [2.82, 14.3, 28.36], [1.72, 12.06, 27.76], [0.58, 15.01, 27.23], [0.52, 2.04, 27.21], [4.06, 12.79, 26.65], [2.88, 0.18, 26.07], [2.93, 2.79, 26.03], [1.71, 13.5, 25.54], [0.48, 3.48, 24.93], [0.48, 0.93, 24.87], [4.06, 14.3, 24.26], [2.91, 1.62, 23.77], [0.53, 12.03, 23.74], [1.68, 14.98, 23.14], [0.51, 2.37, 22.59], [2.92, 12.78, 22.57], [4.01, 0.12, 22.07], [0.42, 13.45, 21.43], [2.8, 3.11, 21.41], [1.62, 0.96, 20.74], [3.05, 11.66, 20.26], [2.76, 14.23, 20.28], [3.95, 1.63, 19.67], [0.82, 12.32, 18.96], [0.28, 14.89, 19.35], [1.29, 2.5, 18.37]], "relaxed_positions_A": [[2.35, 3.9, 6.58], [1.37, 2.19, 6.87], [3.34, 0.4, 6.87], [1.19, 4.77, 8.22], [3.51, 3.01, 8.22], [4.7, 1.29, 8.21], [4.7, 3.89, 9.73], [3.5, 0.43, 9.74], [1.2, 2.17, 9.74], [3.57, 3.02, 11.25], [1.14, 4.77, 11.25], [2.35, 1.3, 11.28], [2.36, 3.9, 12.73], [1.16, 2.18, 12.75], [3.56, 0.41, 12.77], [1.23, 4.78, 14.28], [3.53, 3.02, 14.25], [0.03, 1.29, 14.29], [0.03, 3.89, 15.72], [3.53, 0.44, 15.78], [1.27, 2.17, 15.75], [3.62, 2.94, 17.21], [1.17, 4.78, 17.23], [2.49, 1.22, 17.52], [2.35, 9.09, 6.58], [1.37, 7.39, 6.87], [3.34, 5.59, 6.87], [1.19, 9.97, 8.22], [3.51, 8.2, 8.22], [4.7, 6.49, 8.21], [4.7, 9.09, 9.73], [3.5, 5.62, 9.74], [1.2, 7.36, 9.74], [3.57, 8.21, 11.25], [1.14, 9.96, 11.25], [2.35, 6.49, 11.28], [2.35, 9.08, 12.74], [1.16, 7.36, 12.78], [3.56, 5.62, 12.76], [1.18, 9.97, 14.26], [3.5, 8.2, 14.28], [4.69, 6.48, 14.31], [4.68, 9.09, 15.77], [3.5, 5.6, 15.81], [1.16, 7.34, 15.85], [3.37, 8.26, 17.21], [1.27, 9.97, 17.17], [2.4, 6.42, 17.46], [2.35, 14.28, 6.58], [1.37, 12.58, 6.87], [3.34, 10.78, 6.87], [1.19, 15.16, 8.22], [3.51, 13.4, 8.22], [4.7, 11.68, 8.21], [4.7, 14.28, 9.73], [3.5, 10.81, 9.74], [1.2, 12.56, 9.74], [3.57, 13.41, 11.25], [1.14, 15.16, 11.25], [2.35, 11.69, 11.28], [2.36, 14.28, 12.75], [1.15, 12.56, 12.77], [3.54, 10.81, 12.78], [1.21, 15.14, 14.31], [3.48, 13.42, 14.33], [4.68, 11.69, 14.29], [4.69, 14.31, 15.87], [3.5, 10.87, 15.85], [1.15, 12.58, 15.77], [3.44, 13.4, 17.38], [1.37, 15.11, 17.25], [2.26, 11.75, 17.39], [2.88, 6.98, 31.91], [2.84, 4.52, 31.93], [4.01, 9.87, 31.35], [0.54, 4.99, 30.88], [0.51, 7.6, 30.8], [1.64, 10.59, 30.25], [2.83, 5.75, 29.56], [2.87, 8.35, 29.66], [3.99, 11.27, 29.17], [0.42, 9.05, 28.54], [0.43, 6.49, 28.47], [4.04, 4.26, 27.87], [2.9, 7.21, 27.35], [2.84, 9.81, 27.32], [1.68, 4.99, 26.76], [0.5, 7.96, 26.18], [0.55, 10.57, 26.15], [4.03, 5.69, 25.65], [2.8, 11.26, 25.05], [2.79, 8.71, 24.98], [1.67, 6.49, 24.37], [0.56, 9.43, 23.88], [2.85, 4.22, 23.85], [4.05, 7.19, 23.3], [2.88, 10.19, 22.65], [0.55, 4.98, 22.65], [1.7, 7.89, 22.21], [2.8, 5.68, 21.6], [0.51, 10.95, 21.46], [4.14, 8.69, 20.93], [0.57, 3.86, 20.35], [0.52, 6.44, 20.4], [1.79, 9.36, 19.87], [2.98, 4.62, 19.24], [2.88, 7.15, 19.39], [4.12, 10.09, 18.82], [0.53, 14.78, 31.91], [0.49, 12.31, 31.93], [1.66, 2.08, 31.35], [2.89, 12.78, 30.88], [2.86, 15.39, 30.8], [4.0, 2.8, 30.25], [0.48, 13.54, 29.56], [0.52, 0.56, 29.66], [1.64, 3.48, 29.17], [2.78, 1.26, 28.54], [2.79, 14.28, 28.47], [1.68, 12.05, 27.87], [0.55, 15.0, 27.35], [0.49, 2.02, 27.32], [4.03, 12.78, 26.76], [2.85, 0.17, 26.18], [2.9, 2.78, 26.15], [1.67, 13.48, 25.65], [0.44, 3.47, 25.05], [0.44, 0.92, 24.98], [4.03, 14.28, 24.37], [2.88, 1.61, 23.87], [0.51, 12.03, 23.82], [1.64, 14.98, 23.24], [0.47, 2.37, 22.68], [2.9, 12.79, 22.63], [3.96, 0.11, 22.15], [0.41, 13.49, 21.47], [2.76, 3.12, 21.49], [1.58, 0.96, 20.8], [3.02, 11.67, 20.29], [2.73, 14.27, 20.32], [3.9, 1.67, 19.72], [0.82, 12.33, 18.96], [0.25, 14.92, 19.36], [1.28, 2.47, 18.43]], "largest_force_eV_per_A": 0.052}, "run_times": ["structure search with the learned potential PET-MAD and D3 (144 atoms): 512 s on 16 vCPUs (AMD EPYC).", "r²SCAN+rVV10 relaxation of a slab in our DFT code, 7 runs (72 to 144 atoms): 111 to 1,264 s each on 16 vCPUs (AMD EPYC).", "r²SCAN+rVV10 single point of a slab in our DFT code, 7 runs (72 to 144 atoms): 47 to 275 s each on 16 vCPUs (AMD EPYC, Intel Xeon)."]}